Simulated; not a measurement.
{"property": "XPS core-level shifts at a defect", "host": "monoclinic ZrO₂", "formula": "ZrO2", "space_group": "P2_1/c", "defect": "Hf on a site of Zr next to Ta on a site of Zr", "symbol": "Hf_Zr–Ta_Zr(+1)", "charge": 1, "series": ["Core-level shifts of Hf in monoclinic ZrO₂", "Core-level shifts of Ta in monoclinic ZrO₂", "Core-level shifts of the host's atoms around a guest on a site of Zr next to Ta on a site of Zr in monoclinic ZrO₂"], "method": "Every value is calculated by DFT, and not measured, in the plane-wave PAW program VASP 6.6.1. The cell has 144 sites, on a lattice from r²SCAN in our DFT code, with one mean-value k-point, a cutoff of 410 eV and the PAW files Hf_sv_GW, O, Ta_pv and Zr_sv. The start is the lowest state of this charge in an earlier search of many sites, shapes and spins, in r²SCAN and HSE06. Its relaxation is in the meta-GGA r²SCAN, as a closed shell. That state's bonds, charges and core levels are used to choose at most three atoms, within 5.5 Å of the defect. On that structure, r²SCAN, the screened hybrid HSE06 and the GGA PBEsol give each one's binding energy as the difference of two total energies (ΔSCF), without and with a whole core hole. Its electron leaves the cell, the valence electrons relax, and the atoms and the other core electrons are held. The hole has no spin, and there is no spin–orbit coupling. Such an energy holds a constant of the PAW file, so only its shift is given, from a reference in the same supercell. Our own code aligns each cell with the perfect one by its far atoms' core levels, and takes out the potential of a charged defect's images, as Kumagai and Oba's point charges (Phys. Rev. B 89, 195205) in the crystal's calculated static permittivity. Bader charges are from critic2, with the smooth valence density summed in the whole density's basins, so they can differ from all-electron ones. The warm-ups start from neutral atoms' density, which in a charged cell draws a harmless warning from VASP's mixer (BRMIX).", "definitions": "A positive shift is to a higher binding energy. It's that between two peaks of one sample, with one Fermi level, in the limit of few defects. A defect that moves the Fermi level also moves all the peaks together, which isn't counted. A charged defect's own potential is counted, with no screening by free carriers or by a nearby defect of the other sign. The initial-state part is from the Kohn–Sham core level in the ground state, and the screening part is the rest, which is negative where the electrons screen the hole better than at the reference. The final state is the one that an SCF with a closed shell reached, and there are no satellites, widths or intensities. Few atoms lie beside a dilute defect, so a shift doesn't show that its peak could be seen. A small v is a vacancy.", "lab_check": "This method missed its lab check, whose mark was a mean miss of 25%. On 36 shifts of a host's atom with one or two known bonds changed, r²SCAN's mean miss was 0.63 eV, or 56% of the measured shifts' mean size (59% in HSE06 and 52% in PBEsol). Of the 34 that were measured at 0.3 eV or more, it gave 33 the right sign and 1 almost no shift, but it gave the smaller shift of Si–H in silicon the wrong sign. All are lines of O, C, Si, Ge or As, so no metal's line was checked, and none was measured at a lone defect in a bulk crystal. They are of the same bond at a surface, at an interface or in a film, where its strain, screening and charge differ. Our shift was too large in 13 of the 14 where our defect was charged (mostly O–H), and too small in 15 of the 22 where it was neutral. On 6 shifts between two forms of a guest, mostly in heavily doped or implanted samples, r²SCAN's mean miss was 2.55 eV (89%), with every sign right. Most of that miss is from two shifts in SiO₂ between forms of opposite charge, which it made about 2.5 times too large.", "known_error": "In our tests in r²SCAN, a cell about twice as large moved 35 shifts at 16 charged defects by a mean 0.02 eV (1.5% of their mean size) and at most 0.08, and 12 shifts at 6 neutral ones by a mean 0.04 eV (6%) and at most 0.15, at a deep defect in silicon. A cutoff of 600 eV with harder PAW files for the light elements moved 20 shifts by a mean 0.01 eV (0.7%). Like atoms' core levels in the perfect cells differ by up to 0.04 eV, and mostly by under 0.01, so a shift of under 0.1 eV means little. Searching 61 defects again, with three times the random moves, found a lower state at 7 of their 183 stable charges (4%).", "notes": ["In our tests on a few gas molecules, this PAW file for Hf, with its frozen core, made Hf 4f shifts from the HfO₂ molecule's line about 0.3 eV (19%) larger than all-electron ΔSCF's in PySCF.", "In our test on one pair of gas molecules, the frozen core of this PAW file for Ta made the Ta 4f shift 16% larger than all-electron ΔSCF's in PySCF."], "lines": [{"line": "Hf 4f", "atom": "Hf1", "which": "the defect's own Hf", "neighbours_in_r²SCAN": "7 O at 2.05 to 2.29 Å", "Bader_charge_in_r²SCAN_e": 2.66, "against": "the line of Hf_Zr(0) in the same crystal", "shift_eV": {"r²SCAN": 0.23, "HSE06": 0.24, "PBEsol": 0.22}, "agreement_between_methods": "The three methods agree on the sign. They span 0.02 eV, or 9% of their mean size.", "parts_in_r²SCAN_eV": {"initial_state": 0.22, "screening": 0.01}, "alignment_and_images_included_in_r²SCAN_eV": 0.08, "reference_sites_in_r²SCAN": [{"neighbours": "7 O at 2.04 to 2.25 Å", "Bader_charge_e": 2.65}]}, {"line": "Ta 4f", "atom": "Ta2", "which": "the defect's own Ta", "neighbours_in_r²SCAN": "7 O at 1.94 to 2.22 Å", "Bader_charge_in_r²SCAN_e": 2.94, "against": "the line of Ta_Zr(+1) in the same crystal", "shift_eV": {"r²SCAN": -0.01, "HSE06": -0.01, "PBEsol": -0.01}, "agreement_between_methods": "The three methods agree that it's within 0.1 eV of zero. They span 0.00 eV.", "parts_in_r²SCAN_eV": {"initial_state": -0.01, "screening": 0.0}, "alignment_and_images_included_in_r²SCAN_eV": -0.02, "reference_sites_in_r²SCAN": [{"neighbours": "7 O at 1.94 to 2.22 Å", "Bader_charge_e": 2.94}]}, {"line": "O 1s", "atom": "O7", "which": "the O whose bonds the defect changes most, or one of several such, which is on or near a site of its own, 2.1 Å from the nearest part of the defect", "neighbours_in_r²SCAN": "1 Ta at 2.07 Å, 2 Zr at 2.18 to 2.32 Å and 1 Hf at 2.29 Å", "Bader_charge_in_r²SCAN_e": -1.32, "against": "the line of O on the same kind of site in the perfect crystal", "shift_eV": {"r²SCAN": 0.43, "HSE06": 0.44, "PBEsol": 0.41}, "shift_from_the_mean_line_of_all_its_sites_eV": {"r²SCAN": 0.66, "HSE06": 0.69, "PBEsol": 0.63}, "agreement_between_methods": "The three methods agree on the sign. They span 0.03 eV, or 7% of their mean size.", "parts_in_r²SCAN_eV": {"initial_state": 0.44, "screening": -0.01}, "alignment_and_images_included_in_r²SCAN_eV": 0.08, "reference_sites_in_r²SCAN": [{"is_this_atom's": true, "share": 0.5, "neighbours": "4 Zr at 2.15 to 2.27 Å", "Bader_charge_e": -1.36, "shift_from_the_mean_eV": 0.22}, {"share": 0.5, "neighbours": "3 Zr at 2.05 to 2.16 Å", "Bader_charge_e": -1.3, "shift_from_the_mean_eV": -0.22}]}], "structure_in_r²SCAN": {"shape": "One Hf lies on a 7-fold site of Zr, with 7 O at 2.05 to 2.29 Å. One Ta lies on a 7-fold site of Zr, with 7 O at 1.94 to 2.22 Å. Those two atoms are 3.44 Å apart.", "largest_force_eV_per_Å": 0.03, "triplet_above_the_closed_shell_at_this_structure_and_k_point_eV": 4.18, "nearest_and_most_shifted_atoms": {"columns": "atom, x, y and z (Å from the defect's middle), Bader charge (e), and initial-state shift (eV; Hf 4f, O 1s, Ta 4f and Zr 3d) from its own site in the perfect crystal, or for one of the defect's own atoms from its reference", "rows": ["Hf1 0.220 1.081 -1.318 +2.66 +0.22", "Ta2 -0.220 -1.081 1.318 +2.94 -0.01", "O3 -1.379 0.311 2.010 -1.25 +0.68", "O4 -1.833 -2.186 1.046 -1.26 +0.50", "O5 -1.489 2.171 -1.603 -1.30 +0.12", "O6 0.409 -2.517 2.649 -1.32 +0.43", "O7 1.290 -0.018 0.387 -1.32 +0.44", "O8 -0.940 -0.447 -0.524 -1.27 +0.41", "O9 0.896 2.529 0.082 -1.35 +0.16", "O10 -0.561 0.376 -3.174 -1.30 +0.14", "O11 1.776 -0.041 -2.262 -1.36 +0.14", "O12 0.890 -0.079 2.923 -1.33 +0.36", "O13 0.838 -2.614 0.105 -1.34 +0.25", "O14 1.298 2.613 -2.531 -1.35 +0.14", "Zr15 -2.263 1.508 -3.516 +2.67 +0.12", "Zr16 -2.688 -1.535 -0.894 +2.67 +0.23", "Zr17 -3.119 -3.719 1.755 +2.67 +0.25"]}, "references": {"Hf_Zr(0)": "One Hf lies on a 7-fold site of Zr, with 7 O at 2.04 to 2.25 Å.", "Ta_Zr(+1)": "One Ta lies on a 7-fold site of Zr, with 7 O at 1.94 to 2.22 Å."}, "primitive_cell_Å": ["5.1534 0.0000 -0.0098", "0.0000 5.2249 0.0000", "-0.8617 0.0000 5.2606"], "supercell_matrix": [[-1, -2, -1], [1, -2, 1], [-2, 1, 1]], "nearest_image_Å": 12.5}, "run_times": ["r²SCAN relaxation in VASP, with core levels and a triplet's single point, 3 runs (144 atoms): 529 to 1,235 s each on 16 vCPUs (AMD EPYC, Intel Xeon).", "r²SCAN relaxation of the perfect cell in VASP, with core levels and Bader charges (144 atoms): 405 s on 16 vCPUs (AMD EPYC).", "r²SCAN single point in VASP, and its Bader charges in critic2, 4 runs (144 atoms): 200 to 333 s each on 16 vCPUs (AMD EPYC, Intel Xeon).", "r²SCAN single points without a core hole and with each, in VASP, from a semilocal warm-up, 4 runs (144 atoms): 319 to 1,172 s each on 16 vCPUs (AMD EPYC, Intel Xeon).", "HSE06 single point without a core hole, in VASP, from a semilocal warm-up, 4 runs (144 atoms): 1,105 to 1,439 s each on 16 vCPUs (AMD EPYC).", "HSE06 single point with a core hole, in VASP, from a semilocal warm-up, 7 runs (144 atoms): 1,145 to 1,692 s each on 16 vCPUs (AMD EPYC, Intel Xeon).", "PBEsol single points without a core hole and with each, in VASP, from a semilocal warm-up, 4 runs (144 atoms): 236 to 525 s each on 16 vCPUs (AMD EPYC, Intel Xeon).", "PBEsol single point without a core hole, in VASP, from a semilocal warm-up (144 atoms): 140 s on 16 vCPUs (AMD EPYC)."]}